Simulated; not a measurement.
{"formula": "SnAsSe3", "space_group": "P6_3mc", "property": "Bader charges", "method": {"name": "r²SCAN+rVV10, with Bader's analysis of the density", "program": "our DFT code", "known_error": "In our tests on over 100 crystals, our DFT code's and VASP's mean charges of an element differed by 0.01 e in the median, and by about 0.3 e at most, in perchlorates, where our DFT code's match a calculation with all the electrons."}, "notes": ["Sites are numbered by element in the order of the structure's list, and are given only where an element's atoms differ by 0.05 e or more.", "A Bader charge is not an oxidation state: in a salt it's usually smaller, and in an alloy it also counts how the atoms share the space.", "Our own script averages the atoms' charges, and gives any maximum of the density on a bond between two like atoms of a non-metal or metalloid to those atoms.", "Electrons between the atoms, as in an electride, count as an atom's unless the density has a maximum there.", "The values leave out spin–orbit coupling."], "structure": {"cell": {"a": 3.86, "c": 18.965}, "sites": [["Sn", "2a", 0, 0, 0], ["As", "2b", "1/3", "2/3", 0.1916], ["Se", "2a", 0, 0, 0.2663], ["Se", "2b", "1/3", "2/3", 0.6], ["Se", "2b", "1/3", "2/3", 0.9182]], "relaxed_in": "r²SCAN+rVV10", "starting_structure": "a calculated one from the Alexandria database"}, "values": {"mean_charges_e": {"Sn": 1.09, "As": 0.59, "Se": -0.56}, "charges_of_unlike_sites_e": {"Se1": -0.34, "Se2": -0.66, "Se3": -0.68}, "mean_basin_volumes_Å3": {"Sn": 19.3, "As": 18.2, "Se": 28.3}}, "ground_state": {"method": "r²SCAN+rVV10", "program": "our DFT code", "energy_above_hull_meV_per_atom": 81, "magnetic_order": "none"}, "run_times": {"this_property": ["Our DFT code, r²SCAN+rVV10 single point with Bader charges (10 atoms, 507 k-points): 40 s on 4 vCPUs (AMD EPYC)."]}}